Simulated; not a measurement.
{"formula": "PuHfBr6", "space_group": "C2/m", "property": "effective masses", "method": {"name": "r²SCAN+rVV10 without spin–orbit coupling or phonons, as the bare bands' conductivity masses, averaged over each edge's carriers at 300 K", "program": "The DFT code and BoltzTraP2 26.3.1"}, "notes": ["A carrier's mass is the harmonic mean over directions.", "The distance to the next band is the least at one k-point, among the states within 0.1 eV of the edge.", "The moments are held in their order, which a real crystal may have lost at 300 K. Another order, even of nearly the same energy, can halve or double a heavy mass.", "Values are capped at 50 mₑ. A heavier mass is only rough, and the interpolation's noise can make it far too light.", "In reality an actinide's 5f bands are much changed by spin–orbit coupling and by correlation, which are left out, so the figures for any edge that is made of them are only a rough guide.", "The remaining notes are on the crystal's structure and ground state.", "A partly filled 5f shell has several states in r²SCAN, and a calculation can end in one that is up to 0.1 eV per atom above the lowest, with another gap and another ranking of the magnetic orders.", "r²SCAN puts the filled 5f levels of plutonium too high and the empty ones too low, so the real gap may be much wider than r²SCAN's, as it was by 1.5 to 2 eV in our tests of three dioxides.", "The ground state's two gaps alone don't show whether spin–orbit coupling has inverted the bands.", "r²SCAN+rVV10 can choose the wrong magnetic order, or give one to a crystal that really has none."], "caution": "Some of these results are doubtful; see the notes after them.", "structure": {"cell": {"a": 6.902, "b": 11.626, "c": 6.781, "beta": 108.65}, "sites": [["Pu", "2a", 0, 0, 0], ["Hf", "2d", 0, 0.5, 0.5], ["Br", "4i", 0.2556, 0, 0.7253], ["Br", "8j", 0.2185, 0.3344, 0.7367]], "relaxed_in": "r²SCAN+rVV10", "starting_structure": "a calculated one from the Alexandria database"}, "values": {"electron_mass_mₑ": 0.73, "electron_masses_by_direction_mₑ": {"at 2° from [101]": 0.25, "at 3° from [10−1]": 6.3, "along b": "over 50"}, "electron_mass_within_layers_mₑ": 0.49, "electron_density_of_states_mass_mₑ": 3.5, "effective_density_of_conduction_states_at_300_K_per_cm3": 1.7e+20, "distance_to_the_next_conduction_band_of_its_spin_eV": 0.1, "hole_mass_mₑ": 3.9, "hole_masses_by_direction_mₑ": {"at 3° from [101]": 1.6, "across that direction": 13}, "hole_mass_within_layers_mₑ": 2.9, "hole_density_of_states_mass_mₑ": 6.1, "effective_density_of_valence_states_at_300_K_per_cm3": 3.8e+20, "distance_to_the_next_valence_band_of_its_spin_eV": 0.24}, "ground_state": {"method": "r²SCAN+rVV10", "program": "dft", "energy_above_hull_meV_per_atom": 55, "magnetic_order": "antiferromagnetic", "kind_of_order_is_decided_in_this_method": false}, "notes_on_the_results": {"notes": ["Electrons: 0.25 mₑ at 2° from [101], 6.30 at 3° from [10−1] and 260 along b, with a harmonic mean of 0.73. Within the layers the mass runs from 0.25 mₑ at 2° from [101] to 6.30 at 3° from [10−1], with a harmonic mean of 0.49. Their density-of-states mass, with all bands and valleys, is 3.51 mₑ. At the edge's own wavevector, the next band of its spin lies 0.35 eV higher. Among the states within 0.1 eV of the edge, that vertical distance falls to about 0.10 eV.", "The gap of these bands, 0.16 eV, is well under HSE06's, 0.32, so a light band's mass is probably too light.", "The magnetic cell is twice as large as the crystal's primitive cell. That folds the bands, so the next band can be the same one, brought from another wavevector.", "The remaining notes are on the crystal's structure and ground state.", "The ground state's moments on plutonium are the spins alone, without the orbital moments that spin–orbit coupling brings. The real moments on plutonium, and their order, may be quite different, or they may vanish.", "The magnetic order is undecided, since the lowest states are too close to rank with confidence."], "on_the_method": {"known_error": "We have no test on magnets or on bands as narrow as its holes', whose masses depend strongly on the functional, and whose real carriers often hop as small polarons."}}, "run_times": {"this_property": ["r²SCAN+rVV10 single point with band energies, 7 runs (16 atoms, 180 k-points, spin-polarised): from 53 s (bands at 40 k-points) to 5.3 min (bands at 199 k-points) on 16 vCPUs, summing to 16 min.", "BoltzTraP2, band interpolation and Boltzmann transport (16 atoms, 12 bands, 722 irreducible k-points): 20 s on 4 vCPUs (AMD EPYC).", "Together these used 4.3 vCPU-hours."]}}